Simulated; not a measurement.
{"formula": "Cu2InAlSe2S2", "space_group": "C2", "property": "second-order optical susceptibility", "method": {"name": "r²SCAN perturbation theory to third order, for the electrons at low frequency with the ions held", "program": "The DFT code, with our own scripts for the figures over directions", "known_error": "In our tests on CdTe, ZnGeP₂, GaAs and ZnO, whose gaps in r²SCAN are under 1.5 eV, the largest entries were 1.2, 1.2, 1.35 and 3.2 times those measured with infrared light (ZnO's by Zu et al., arXiv:2304.14532), and a smaller entry was far rougher."}, "notes": ["The response has local fields but no excitons, and keeps r²SCAN's own gap, which is about 0.9 eV on its k-mesh, though a mesh can miss the band edges.", "d is half of χ⁽²⁾, in Voigt's notation with x along a, y along b and z normal to both. Symmetry, and Kleinman's at low frequency, gives the entries that aren't listed, and all change sign in the inverted crystal.", "A powder's d is Kurtz and Perry's root mean square over orientations, which ignores phase matching. The largest d is a size, without its sign.", "Copper's filled 3d levels lie too high in r²SCAN, which often makes the gap far too narrow, so the electrons' response may be several times too large.", "The remaining notes are on the crystal's structure and ground state.", "r²SCAN puts Cu's and Ag's filled d levels too high, so such a compound's gap is typically 0.6 to 1.1 eV too narrow, and can close."], "structure": {"cell": {"a": 7.822, "b": 11.093, "c": 5.544, "beta": 134.79}, "sites": [["Cu", "2a", 0, 0, 0], ["Cu", "2b", 0, 0.7211, 0.5], ["In", "2a", 0, 0.4867, 0], ["Al", "2b", 0, 0.2293, 0.5], ["Se", "4c", 0.2315, 0.8518, 0.9993], ["S", "4c", 0.2331, 0.1162, 0.478]], "relaxed_in": "r²SCAN", "starting_structure": "a calculated one from the Open Quantum Materials Database"}, "values": {"powder_d_pm_per_V": 22.4, "largest_d_with_pump_and_harmonic_polarised_alike_pm_per_V": 39.6, "light_polarised_for_that_d": "at θ = 51° from z and φ = 52° from x", "d_pm_per_V": {"d14": 21.6, "d23": 16.0, "d22": 10.5, "d16": 3.68}, "refractive_indices_for_light_polarised": {"along b": 2.761, "along c": 2.762, "at θ = 45° from z and φ = 0° from x": 2.783}, "miller_ratio_pm_per_V": 0.076}, "ground_state": {"method": "r²SCAN", "program": "dft", "energy_above_hull_meV_per_atom": 45, "magnetic_order": "none"}, "notes_on_the_results": {"notes": ["Miller's ratio is the powder's d over the cube of the mean linear susceptibility. The run bounds its own numerical error at 0.01 pm/V in an entry of d."]}, "run_times": {"this_property": ["r²SCAN DFPT Raman tensors and χ⁽²⁾ with their ground state (8 atoms, 4×4×4 k-mesh, 588-point k-mesh for the density and further k-points of its own for the field's response): 17 min on 16 vCPUs (AMD EPYC)."]}}